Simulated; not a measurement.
{"formula": "Ba2CaAmO6", "space_group": "P2_1/c", "property": "refractive index and optical absorption", "method": {"name": "r²SCAN by independent particles, moved to HSE06's gap, without excitons, local fields, phonons or spin–orbit coupling", "program": "dft", "known_error": "We have no test on magnets, and in our tests on 54 other crystals with direct gaps over 1.2 eV, it missed the refractive index measured below the gap by 3% on average."}, "notes": ["Spin–orbit coupling, which is left out, splits a partly filled f shell, and may change the gap and this spectrum markedly.", "The onsets share the error of HSE06's gap. We have no test on such magnets, and in our tests on four magnetic dioxides of actinides HSE06 missed the measured gap by 0.3 eV on average.", "Coordinates of k are in the reciprocal axes of the conventional cell.", "The remaining notes are on the crystal's structure and ground state.", "Nearly all the compounds of Am from which the hull is built are copies of like elements' compounds, so a missing competing phase is likelier than usual.", "A partly filled 5f shell has several states in r²SCAN, and a calculation can end in one that is up to 0.1 eV per atom above the lowest, with another gap and another ranking of the magnetic orders. In our tests against measurement, r²SCAN bound trivalent americium too weakly, by about 0.8 eV for each Am atom, and tetravalent by 0.4. So it can make americium divalent where it really isn't.", "r²SCAN puts the filled 5f levels of americium too high and the empty ones too low, so the real gap may be much wider than r²SCAN's, as it was by 1.5 to 2 eV in our tests of three dioxides.", "r²SCAN can choose the wrong magnetic order, or give one to a crystal that really has none."], "caution": "Some of these results are doubtful; see the notes after them.", "structure": {"cell": {"a": 6.121, "b": 6.069, "c": 10.572, "beta": 125.16}, "sites": [["Ba", "4e", 0.2519, 0.0171, 0.75], ["Ca", "2a", 0, 0, 0], ["Am", "2d", 0.5, 0, 0.5], ["O", "4e", 0.1987, 0.01, 0.2626], ["O", "4e", 0.277, 0.7128, 0.0325], ["O", "4e", 0.3229, 0.2408, 0.0341]], "relaxed_in": "r²SCAN", "starting_structure": "a guess, made by putting other elements into another crystal's structure, with its cell estimated from like compounds, by learned potentials and a fit to DFT's volumes"}, "values": {"refractive_index_at_long_wavelengths": 2.08, "electronic_permittivity": 4.34, "refractive_index_at_589_nm": 2.22, "refractive_index_at_589_nm_by_polarisation": {"at 51° from c": 2.19, "along b": 2.23, "at 16° from a": 2.25}, "birefringence_at_long_wavelengths": 0.051, "birefringence_at_589_nm": 0.063, "abbe_number": null, "onset_of_direct_absorption_at_1_per_μm_eV": 2.4, "onset_above_band_gap_eV": 0.02, "onset_of_direct_absorption_at_10_per_μm_eV": 2.49, "direct_absorption_at_589_nm_per_μm": 0, "efficiency_of_an_ideal_solar_cell_0.5_μm_thick_by_direct_absorption_percent": 9.5}, "ground_state": {"method": "r²SCAN", "program": "dft", "energy_above_hull_meV_per_atom": 0, "magnetic_order": "ferromagnetic", "kind_of_order_is_decided_in_this_method": false}, "notes_on_the_results": {"notes": ["Every transition is moved up by 1.86 eV, which makes the least direct gap 2.39 eV, as in HSE06. That is also its band gap.", "The transition across r²SCAN's least direct gap, at the zone-boundary point k = (0.5, 0, 0), is forbidden or nearly so: its Kane energy 2|p|²/m is under 0.01 eV. No transition at that point up to 3.0 eV higher has a mean Kane energy of 1 eV.", "The polarisations' onsets lie close together: their spread, from where one reaches 1 per μm to where all do, is 0.06 eV.", "Up to 9 eV, the mean ε₂, smoothed by 0.1 eV, has peaks of 1.9 at 2.6 eV, 1.4 at 3.4 eV, 1.8 at 5.3 eV and 4.7 at 6.3 eV.", "The mean index rises by 0.0596 from 656 to 486 nm, for an Abbe number of 20.5, which doesn't count, since the crystal absorbs at or near those wavelengths.", "Sunlight (AM1.5G) offers 7.6 mA/cm² above the band gap of 2.39 eV, of which a film 500 nm thick on a mirror, with no reflection at its front, absorbs 4.9. With only the radiative loss of a perfect absorber with that gap, a film's efficiency would be 9.5%. That is as uncertain as the absorption near the edge.", "The shift exceeds the gap that it corrects, so the strength of the absorption near the edge is uncertain. Where that absorption is strong, the index is uncertain too, even at long wavelengths. In a magnet one shift for all transitions is crude, and those within an ion's own shell, which colour many such crystals, are missing. With Am, spin–orbit coupling could lower the edge by anything from almost nothing to about 1.2 eV, and no value from this spectrum is corrected for that. If p, d or f levels of Am form a band edge, spin–orbit coupling mixes them, which can brighten a weak or forbidden transition, though not one that parity forbids. r²SCAN misplaces the f levels of Am, so the transitions from or to them are unreliable.", "The remaining notes are on the crystal's structure and ground state.", "The ground state's moments on americium are the spins alone, without the orbital moments that spin–orbit coupling brings. The real moments on americium, and their order, may be quite different, or they may vanish.", "The magnetic order is undecided, since the lowest states are too close to rank with confidence.", "The gap depends on the order: in r²SCAN and on the same k-points, another state, with opposed spins and no net moment, has a gap that is 0.08 eV wider."]}, "run_times": {"this_property": ["HSE06 single point with band energies (20 atoms, 24 k-points, bands at 5 k-points, spin-polarised): 7.4 min on 16 vCPUs (Intel Xeon).", "PBEsol+U single point, 2 runs (20 atoms, 8 k-points, spin-polarised): 21 to 28 s each on 4 vCPUs (Intel Xeon).", "PBEsol+U search for the lowest filling of the orbitals (20 atoms, 8 k-points, spin-polarised, light settings): 1.9 min on 4 vCPUs (Intel Xeon).", "HSE06 single point (20 atoms, 24 k-points, spin-polarised): 4.8 min on 16 vCPUs (Intel Xeon).", "r²SCAN single point with independent-particle optics, 2 runs (20 atoms, 108 k-points, spin-polarised): 3.0 min (1 k-point for the optics, 81 empty bands) and 27 min (120 empty bands, k·p interpolation between the k-points) on 16 vCPUs (Intel Xeon).", "Together these used 11 vCPU-hours."]}}